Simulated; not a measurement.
{"formula": "PtC10N2H10Cl2", "space_group": "P-1", "property": "Bader charges", "method": {"name": "r²SCAN+rVV10, with Bader's analysis of the density", "program": "our DFT code", "known_error": "In our tests on over 100 crystals, our DFT code's and VASP's mean charges of an element differed by 0.01 e in the median, and by about 0.3 e at most, in perchlorates, where our DFT code's match a calculation with all the electrons."}, "notes": ["Sites are numbered by element in the order of the structure's list, and are given only where an element's atoms differ by 0.05 e or more.", "A Bader charge is not an oxidation state: in a salt it's usually smaller, and in an alloy it also counts how the atoms share the space.", "Our own script averages the atoms' charges, and gives any maximum of the density on a bond between two like atoms of a non-metal or metalloid to those atoms.", "The values leave out spin–orbit coupling.", "The remaining notes are on the crystal's structure and ground state.", "In a crystal of molecules, the gap in r²SCAN+rVV10 was typically 35 to 45% narrower than by G₀W₀ in our tests.", "With spin–orbit coupling a gap in r²SCAN+rVV10 is usually too narrow, so it needn't be nearer the real one than the gap without."], "structure": {"cell": {"a": 5.429, "b": 6.758, "c": 7.6, "alpha": 80.54, "beta": 85.25, "gamma": 90.87}, "sites": [["N", "2i", 0.2397, 0.8594, 0.8495], ["H", "2i", 0.0413, 0.9263, 0.6293], ["H", "2i", 0.2313, 0.3874, 0.1209], ["H", "2i", 0.2882, 0.3914, 0.4444], ["H", "2i", 0.3345, 0.7671, 0.4294], ["H", "2i", 0.458, 0.7778, 0.0586], ["Pt", "1a", 0, 0, 0], ["C", "2i", 0.2056, 0.855, 0.6767], ["C", "2i", 0.3706, 0.766, 0.5677], ["C", "2i", 0.3886, 0.3192, 0.1829], ["C", "2i", 0.422, 0.3226, 0.3613], ["C", "2i", 0.4391, 0.7727, 0.9189], ["Cl", "2i", 0.0564, 0.2887, 0.7894]], "relaxed_in": "r²SCAN+rVV10", "starting_structure": "a measured one from the Crystallography Open Database"}, "values": {"mean_charges_e": {"N": -1.27, "H": 0.1, "Pt": 0.71, "C": 0.19, "Cl": -0.54}, "charges_of_unlike_sites_e": {"C1": 0.5, "C2": -0.01, "C3": -0.01, "C4": -0.03, "C5": 0.5}, "mean_basin_volumes_Å3": {"N": 11.7, "H": 6.1, "Pt": 20.9, "C": 10.6, "Cl": 31.4}}, "ground_state": {"method": "r²SCAN+rVV10", "program": "our DFT code", "energy_above_hull_meV_per_atom": 236, "magnetic_order": "none"}, "run_times": {"this_property": ["Our DFT code, r²SCAN+rVV10 single point with Bader charges (25 atoms, 150 k-points): 12 s on 16 vCPUs (AMD EPYC)."]}}